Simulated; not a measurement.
{"formula": "NaTlBeF4", "space_group": "P2_1/m", "property": "relaxed structure and formation energy", "method": {"name": "r²SCAN+rVV10", "program": "our DFT code", "known_error": "On layered crystals in our tests, it missed measured formation enthalpies by 0.08 eV per atom and volumes by 1.9% on average; but in 131 F-rich crystals, r²SCAN+rVV10, mostly without a U, made every volume smaller than the measured one, by 6% on average. Its competing phases and elements may have used any of our builds. Put on one zero, their energies agreed within 0.13 meV per atom in nine of ten, but about one magnetic run in fifty ended in another state."}, "notes": ["The values with spin–orbit coupling rest on a further run, with no atom moved. All the others leave it out. In our tests on six compounds, our DFT code and VASP differed by 0.01 eV per atom on average in the coupling's effect on the formation energy.", "The hull is built from a list of measured and predicted phases of these elements, in the same method. Most of those were relaxed by a learned potential and then loosely by DFT, which in a few left the potential's cell as it was.", "Without spin–orbit coupling, which lowers free atoms of Tl, Pb, Bi and Po, the cohesive energy is too high.", "A label such as F1 counts that element's sites, in the structure's order.", "The formation energy is relative to bcc Na, hcp Tl, hcp Be and F₂ molecules.", "Our list of phases has no other structure of this formula, so none was compared.", "Without spin–orbit coupling, the gap in r²SCAN+rVV10 of a halide of Tl or Pb is typically about 10% too narrow.", "With spin–orbit coupling a gap in r²SCAN+rVV10 is usually too narrow, so it needn't be nearer the real one than the gap without."], "values": {"formation_energy_eV_per_atom": -2.952, "energy_above_hull_meV_per_atom": 14, "cohesive_energy_eV_per_atom": 4.51, "band_gap_eV": 5.17, "gap_is_direct": false, "least_direct_gap_eV": 5.34, "density_g_per_cm3": 5.43, "volume_Å3_per_atom": 13.65, "magnetic_order": "none", "formation_energy_with_spin_orbit_eV_per_atom": -2.923, "band_gap_with_spin_orbit_eV": 4.9, "least_direct_gap_with_spin_orbit_eV": 5.06, "dimensions_of_bonding": 2, "is_polar": false, "nearest_neighbours_Å": {"Be–F": 1.53, "Na–F": 2.25, "Tl–F": 2.58}, "neighbours": {"Na": "9 F (6 at 2.25 to 2.42 and 3 at 2.76 to 2.80 Å) and 1 Be at 2.66 Å", "Tl": "5 F (1 at 2.58, 2 at 2.81 and 2 at 2.84 Å) [2 more F at 3.13 Å]", "Be": "4 F (1 at 1.53, 2 at 1.54 and 1 at 1.57 Å) [BeF₄ tetrahedron, angles 106 to 114°]", "F1": "1 Be at 1.53 Å, 1 Na at 2.35 Å and 2 Tl at 2.84 Å", "F2": "1 Be at 1.57 Å, 4 Na (1 at 2.25, 1 at 2.76 and 2 at 2.80 Å) and 1 Tl at 2.58 Å", "F3": "1 Be at 1.54 Å, 2 Na at 2.28 and 2.42 Å and 1 Tl at 2.81 Å"}, "shortest_distances_of_other_pairs_Å": {"Tl–Be": 3.31, "Na–Na": 3.32, "Tl–Tl": 3.62, "Na–Tl": 3.78}, "lowest_mixture_of_other_formulas": [{"formula": "NaTl3Be2F8", "space_group": "P-3m1", "share_of_atoms": 0.667, "formation_energy_eV_per_atom": -2.813, "structure_is_from": "the Materials Project"}, {"formula": "Na2BeF4", "space_group": "Pnma", "share_of_atoms": 0.333, "formation_energy_eV_per_atom": -3.274, "structure_is_from": "the Materials Project"}], "energy_above_that_mixture_meV_per_atom": 14}, "structure": {"cell": {"a": 4.958, "b": 5.361, "c": 7.309, "beta": 100.31}, "sites": [["Na", "2e", 0.1893, 0.25, 0.4777], ["Tl", "2e", 0.7889, 0.25, 0.885], ["Be", "2e", 0.6642, 0.25, 0.3147], ["F", "2e", 0.3721, 0.25, 0.2024], ["F", "2e", 0.6499, 0.25, 0.5273], ["F", "4f", 0.168, 0.5166, 0.718]], "relaxed_in": "r²SCAN+rVV10", "before_relaxation": {"source": "a calculated one from the Alexandria database", "space_group": "P2_1/m", "cell": {"a": 5.214, "b": 5.547, "c": 7.432, "beta": 98.02}, "sites": [["Na", "2e", 0.1971, 0.25, 0.4757], ["Tl", "2e", 0.7806, 0.25, 0.8762], ["Be", "2e", 0.6809, 0.25, 0.3195], ["F", "2e", 0.4103, 0.25, 0.202], ["F", "2e", 0.6399, 0.25, 0.5267], ["F", "4f", 0.1514, 0.5228, 0.7099]]}}, "notes_on_the_results": {"notes": ["DFT reaches this structure both by itself and after a learned potential has taken the relaxation's first steps. No distortion of lower symmetry was looked for, except any that an order of spins or orbitals brings, so the crystal may be unstable against one.", "Through its 9 F, Na shares faces with 2 Na, 3 Tl and 1 Be, edges with 2 Na and 3 Be, and corners with 4 Na and 1 Tl. Through its 5 F, Tl shares faces with 3 Na, and corners with 1 Na, 2 Tl (Tl–F–Tl 142°) and 5 Be. Through its 4 F, Be shares a face with 1 Na, edges with 3 Na, and corners with 5 Tl.", "The strongest bonds, judged by their lengths, form layers, and the shortest contact between those is Tl–F at 3.13 Å.", "No moments survive from a start with parallel spins.", "The band gap is indirect, from a point near k = (0, 0.38, 0.5) to a point near k = (0.5, 0.38, −0.5). The least direct gap lies at a point near k = (0.5, 0.38, −0.5). Here k is in the reciprocal axes of the conventional cell."]}, "run_times": {"relaxation_and_ground_state": ["The learned potential PET-MAD, first guess at the structure, which DFT may not use (14 atoms): 10 s on 4 vCPUs (AMD EPYC).", "Our DFT code, r²SCAN+rVV10 single point, 3 runs (14 atoms): from 14 s (36 k-points) to 21 s (40 k-points, spin-polarised) on 4 vCPUs (Intel Xeon), summing to 51 s.", "Our DFT code, r²SCAN+rVV10 relaxation, 4 runs (14 atoms): from 5 s (30 k-points, 6 steps) to 14 s (48 k-points, 10 steps) on 16 vCPUs, summing to 36 s.", "Our DFT code, r²SCAN+rVV10 single point with band energies (14 atoms, 60 k-points, bands at 128 k-points): 8 s on 16 vCPUs (Intel Xeon).", "Our DFT code, r²SCAN+rVV10 single point with band energies, 2 runs (14 atoms, 60 k-points): 12 s (bands at 15 k-points) and 17 s (bands at 25 k-points) on 4 vCPUs (Intel Xeon).", "Our DFT code, r²SCAN+rVV10+SOC single point with band energies, 2 runs (14 atoms, 36 k-points): 8 s (bands at 16 k-points) and 10 s (with a search for the band edges over many further k-points) on 16 vCPUs (Intel Xeon).", "Together these used 23 vCPU-minutes."]}}